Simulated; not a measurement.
{"formula": "C2H6Br2SSe", "space_group": "P2_1/c", "property": "electric field gradients and quadrupole couplings", "method": {"name": "r²SCAN+rVV10", "program": "dft", "known_error": "In our tests on 74 crystals, 83 quadrupole couplings of various elements lay typically 10% from the measured ones, and within 25% four times in five, though small ones can be far off."}, "notes": ["The gradients are for atoms at rest. Vzz is the tensor's principal value of largest size. A coupling is the size of eQVzz/h, for the isotope's tabulated quadrupole moment Q (Stone, IAEA, INDC(NDS)-0833, 2021). A site's number counts its element's sites in the structure's order.", "Our tests had no ²H. Where water or a CH₃, NH₃ or NH₄ group turns, a measured coupling is an average, and can be far smaller.", "The remaining notes are on the crystal's structure and ground state.", "In a crystal of molecules, the gap in r²SCAN+rVV10 was typically 35 to 45% narrower than by G₀W₀ in our tests."], "values": {"sites": {"C1": {"Vzz_1e21_V_per_m2": 3.49, "asymmetry": 0.03}, "C2": {"Vzz_1e21_V_per_m2": 3.51, "asymmetry": 0.12}, "H1": {"Vzz_1e21_V_per_m2": 2.71, "asymmetry": 0.05, "isotope": "2H", "quadrupole_coupling_size_MHz": 0.187, "highest_NQR_line_MHz": 0.143}, "H2": {"Vzz_1e21_V_per_m2": 2.75, "asymmetry": 0.04, "isotope": "2H", "quadrupole_coupling_size_MHz": 0.19, "highest_NQR_line_MHz": 0.144}, "H3": {"Vzz_1e21_V_per_m2": 2.75, "asymmetry": 0.04, "isotope": "2H", "quadrupole_coupling_size_MHz": 0.19, "highest_NQR_line_MHz": 0.145}, "H4": {"Vzz_1e21_V_per_m2": 2.79, "asymmetry": 0.06, "isotope": "2H", "quadrupole_coupling_size_MHz": 0.193, "highest_NQR_line_MHz": 0.147}, "H5": {"Vzz_1e21_V_per_m2": 2.68, "asymmetry": 0.05, "isotope": "2H", "quadrupole_coupling_size_MHz": 0.185, "highest_NQR_line_MHz": 0.141}, "H6": {"Vzz_1e21_V_per_m2": 2.74, "asymmetry": 0.05, "isotope": "2H", "quadrupole_coupling_size_MHz": 0.189, "highest_NQR_line_MHz": 0.144}, "Se": {"Vzz_1e21_V_per_m2": -88.0, "asymmetry": 0.15}, "S": {"Vzz_1e21_V_per_m2": -17.0, "asymmetry": 0.04, "isotope": "33S", "quadrupole_coupling_size_MHz": 28.5, "highest_NQR_line_MHz": 14.3}, "Br1": {"Vzz_1e21_V_per_m2": 54.1, "asymmetry": 0.17, "Vzz_axis": "towards a neighbouring Se", "isotope": "79Br", "quadrupole_coupling_size_MHz": 403, "highest_NQR_line_MHz": 203}, "Br2": {"Vzz_1e21_V_per_m2": 29.3, "asymmetry": 0.35, "Vzz_axis": "towards a neighbouring Se", "isotope": "79Br", "quadrupole_coupling_size_MHz": 219, "highest_NQR_line_MHz": 112}}}, "structure": {"cell": {"a": 6.515, "b": 6.935, "c": 16.026, "beta": 101.05}, "sites": [["C", "4e", 0.1328, 0.0681, 0.1635], ["C", "4e", 0.1811, 0.7051, 0.9276], ["H", "4e", 0.0587, 0.5988, 0.93], ["H", "4e", 0.1056, 0.5365, 0.6119], ["H", "4e", 0.1915, 0.6893, 0.4786], ["H", "4e", 0.197, 0.5001, 0.7239], ["H", "4e", 0.2359, 0.1841, 0.1508], ["H", "4e", 0.3302, 0.6338, 0.9286], ["Se", "4e", 0.3327, 0.0726, 0.826], ["S", "4e", 0.1088, 0.6796, 0.3263], ["Br", "4e", 0.2756, 0.1996, 0.9649], ["Br", "4e", 0.3789, 0.5616, 0.1716]], "relaxed_in": "r²SCAN+rVV10", "starting_structure": "a measured one from the Crystallography Open Database"}, "ground_state": {"method": "r²SCAN+rVV10", "program": "dft", "energy_above_hull_meV_per_atom": 8, "magnetic_order": "none"}, "notes_on_the_results": {"notes": ["By Löwdin's projections, Br1's p orbital along the axis of Vzz holds 1.44 electrons, and the two across it 1.95 each on average; Br2's p orbital along the axis of Vzz holds 1.62 electrons, and the two across it 1.92 each on average. These counts move charge from anions to cations, so they compare only between sites with like neighbours, and to about 0.03 electron. In our tests such counts followed large changes of a gradient, but not always those of about 10%."]}, "run_times": {"this_property": ["r²SCAN+rVV10 single point with electric field gradients (48 atoms, 60 k-points): 15 s on 16 vCPUs (AMD EPYC).", "r²SCAN+rVV10 single point (48 atoms, 60 k-points): 29 s on 16 vCPUs (AMD EPYC).", "Together these used 12 vCPU-minutes."]}}